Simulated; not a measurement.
{"formula": "BaLaF5", "space_group": "C2/c", "property": "orbital make-up of the electronic states", "method": {"name": "r²SCAN, with Löwdin's projections of the states", "program": "our DFT code", "known_error": "In our tests on 61 crystals, our DFT code and VASP agreed within 0.05 eV on a centre and 1 point on a share nine times in ten, but another choice of orbitals often changes a share by 10 to 60% of itself, and typically moves a centre by 0.1 eV, or by 0.3 for an early metal's d and 0.7 for a metal's p."}, "notes": ["Our DFT code projects the states on free atoms' orbitals, made orthogonal by Löwdin's method, and our own script averages over energy, so counts and shares are approximate.", "A shell's centre is the mean energy of the middle 80% of its filled states, over all its element's atoms, and its marks are the means around their 10% and 90% points. Its count includes its share of the bonds, so a formally empty shell has one too.", "What a shell has below the lowest energy that is counted, as in the 2s bands of N, O and F, is left out, so its count can be short.", "Energies are from the valence-band top, and states are counted down to −12 eV, or −17 for Ba 5p. A shell may have gaps between its marks, so its centre is a mean and needn't be a level. Weight in a distant band can pull a mark far out, and the centre too.", "The shares of the highest filled and the lowest empty state are means over any states that are degenerate with them. Those within 0.3 eV can differ, since a flatter band nearby can outweigh that state.", "The rest of the states lies in shells that aren't named, such as most elements' outer s, or in no orbital, as between the atoms. Most metals' empty p shells aren't projected on, so their neighbours' counts and shares take in part of that weight.", "The empty d shell of Ba is projected on for the shares, and not for the counts.", "The d shells of Ba and La are wide enough to take in part of the neighbours' states, so their weight in the filled states can be too high.", "The f shell of La is empty in the free atom, so its count is mixed in from other states, and its weight in the filled states depends much on the projection.", "r²SCAN puts the empty f levels of La too low, so their share of the lowest empty states can be too high.", "These states are calculated without spin–orbit coupling, which would split Ba 5p.", "The remaining notes are on the crystal's structure and ground state.", "The gap of a halide in r²SCAN is typically 25 to 35% too narrow, by our tests."], "structure": {"cell": {"a": 4.532, "b": 16.768, "c": 6.095, "beta": 92.68}, "sites": [["Ba", "4e", 0, 0.1775, 0.25], ["La", "4e", 0, 0.4241, 0.25], ["F", "4e", 0, 0.8734, 0.25], ["F", "8f", 0.0091, 0.3107, 0.0009], ["F", "8f", 0.2341, 0.4604, 0.6021]], "relaxed_in": "r²SCAN", "starting_structure": "a calculated one, made by putting other elements into a structure from the Materials Project or the Crystallography Open Database and relaxing it with the learned potential PET-OMat"}, "values": {"filled_shells": {"Ba 5p": {"electrons_per_atom": 5.9, "centre_eV": -8.3, "lower_mark_eV": -8.4, "upper_mark_eV": -7.3}, "La 5d": {"electrons_per_atom": 0.9, "centre_eV": -1.73, "lower_mark_eV": -2.3, "upper_mark_eV": -1.0}, "La 4f": {"electrons_per_atom": 0.2, "centre_eV": -0.97, "lower_mark_eV": -1.7, "upper_mark_eV": -0.3}, "F 2p": {"electrons_per_atom": 5.7, "centre_eV": -0.96, "lower_mark_eV": -1.9, "upper_mark_eV": -0.2}}, "shares_within_0.3_eV_of_the_valence_band_top_percent": {"F 2p": 96, "the rest": 3}, "shares_within_0.3_eV_of_the_conduction_band_bottom_percent": {"La 4f": 96, "La 5d": 2, "F 2p": 1, "Ba 5d": 1}, "shares_of_the_highest_filled_state_percent": {"F 2p": 95, "the rest": 5}, "shares_of_the_lowest_empty_state_percent": {"La 4f": 97, "La 5d": 2, "the rest": 1}}, "ground_state": {"method": "r²SCAN", "program": "our DFT code", "energy_above_hull_meV_per_atom": 30, "magnetic_order": "none"}, "notes_on_the_results": {"notes": ["The highest energy at which Ba 5p holds most of the states is −8.13 eV, and the next band begins 5.85 eV above that."]}, "run_times": {"this_property": ["Our DFT code, r²SCAN single point with density of states, 2 runs (14 atoms, 144 k-points, 1,521-point k-mesh for the density of states): 40 s each on 16 vCPUs (AMD EPYC).", "Of these, the runs added for the analysis of the shells (methods run: r²SCAN) used 11 vCPU-minutes.", "Of these, the runs added for the analysis of the band edges (methods run: r²SCAN) used 11 vCPU-minutes.", "A calculation may also rest on runs that weren't added for it."]}}